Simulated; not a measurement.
{"formula": "ScF3", "space_group": "R-3c", "property": "lattice thermal conductivity", "of": {"temperature_K": 300}, "method": {"name": "the phonons' Boltzmann equation with three-phonon, four-phonon and isotope scattering, and wave-like tunnelling between branches, on forces from r²SCAN", "program": "The DFT code, phono3py 4.13 and FourPhonon 1.3, with our own scripts for the force constants", "known_error": "In our test of r²SCAN near 300 K on 7 crystals with such strongly damped phonons, it was typically a factor of 1.4 from the measured value, and mostly too low."}, "notes": ["The conductivity is a mean over directions, for the perfect lattice as it is at 0 K, whether or not that survives to this temperature.", "The force constants were fitted to the forces in 108 randomly displaced supercells, with Born charges found by perturbation theory with r²SCAN.", "The strongest bonds set the cubic forces' share, which says little of a loosely held atom.", "The carriers' medians are weighted by the heat that each mode carries, and that of the free path needn't be the product of the other two. These medians follow whichever modes still carry the heat, so more scattering can raise them.", "Branches are counted from the lowest at each wavevector.", "The phonons' mesh has 1,215 wavevectors, and a listed mode's share of the heat is that of all its equivalent wavevectors together. The modes nearest Γ also stand for the longer waves that the mesh misses, so their shares, and those of the lowest frequencies, depend on the mesh. The four-phonon rates are sampled at random, so the lifetime and share of a mode that is scattered mostly that way can be far off.", "Tunnelling between branches is in the conductivity, and is left out of the shares of the heat and of the medians.", "Wavevectors q are in the reciprocal axes of the conventional cell.", "The remaining notes are on the crystal's structure and ground state.", "The gap of a halide in r²SCAN is typically 25 to 35% too narrow, by our tests."], "caution": "Some of these results are doubtful; see the notes after them.", "values": {"conductivity_W_per_m_K": 4.1, "conductivity_by_axis_W_per_m_K": {"a": 3.9, "b": 3.9, "c": 4.4}, "isotopically_pure_conductivity_W_per_m_K": 4.1, "conductivity_in_100_nm_grains_W_per_m_K": 4.0, "conductivity_by_axis_within_one_100_nm_grain_W_per_m_K": {"a": 3.8, "b": 3.8, "c": 4.2}, "frequency_below_which_heat_is_carried_in_100_nm_grains_cm-1": {"50%": 177, "90%": 377}, "percent_of_heat_by_the_lowest_three_branches_in_100_nm_grains": 30, "lattice_thermal_diffusivity_mm2_per_s": 1.9, "isochoric_heat_capacity_MJ_per_m3_K": 2.18, "heat_carriers": {"median_free_path_nm": 2.3, "median_speed_km_per_s": 3.2, "median_lifetime_ps": 0.6, "percent_of_heat_capacity_that_carries_half_the_heat": 17}, "frequency_below_which_heat_is_carried_cm-1": {"50%": 173, "90%": 377}, "percent_of_heat_by_frequency_cm-1": {"0 to 50": 6, "50 to 100": 26, "100 to 150": 13, "150 to 200": 11, "200 to 250": 9, "250 to 300": 11, "300 to 350": 8, "350 to 400": 10, "400 to 450": 4, "over 450": 1}, "percent_of_heat_by_branch": {"1": 9, "2": 14, "3": 8, "4": 6, "5": 4, "6": 3, "7 to 24": 56}, "modes_that_carry_the_most_heat": [{"branch": 2, "at": "q = (0, 1/9, 1/5)", "equivalent_wavevectors": 6, "frequency_cm-1": 23, "speed_km_per_s": 2.7, "lifetime_ps": 9.6, "percent_of_heat": 0.6}, {"branch": 1, "at": "q = (0, 1/9, 1/5)", "equivalent_wavevectors": 6, "frequency_cm-1": 21, "speed_km_per_s": 2.7, "lifetime_ps": 7.9, "percent_of_heat": 0.5}, {"branch": 2, "at": "q = (1/9, 2/9, 2/5)", "equivalent_wavevectors": 12, "frequency_cm-1": 54, "speed_km_per_s": 3.4, "lifetime_ps": 3.2, "percent_of_heat": 0.4}, {"branch": 2, "at": "q = (1/9, 0, 0)", "equivalent_wavevectors": 6, "frequency_cm-1": 26, "speed_km_per_s": 3.5, "lifetime_ps": 2.8, "percent_of_heat": 0.4}, {"branch": 2, "at": "q = (1/9, 1/3, 3/5)", "equivalent_wavevectors": 12, "frequency_cm-1": 64, "speed_km_per_s": 3.1, "lifetime_ps": 3.3, "percent_of_heat": 0.3}, {"branch": 2, "at": "q = (1/9, 2/9, 6/5)", "equivalent_wavevectors": 12, "frequency_cm-1": 84, "speed_km_per_s": 4.2, "lifetime_ps": 1.6, "percent_of_heat": 0.3}, {"branch": 1, "at": "q = (0, 1/9, 2/5)", "equivalent_wavevectors": 6, "frequency_cm-1": 31, "speed_km_per_s": 3.1, "lifetime_ps": 5.0, "percent_of_heat": 0.3}, {"branch": 2, "at": "q = (0, 2/9, 1/5)", "equivalent_wavevectors": 6, "frequency_cm-1": 45, "speed_km_per_s": 3.3, "lifetime_ps": 4.8, "percent_of_heat": 0.3}], "heat_capacity_weighted_anharmonic_linewidth_percent_of_frequency": 5.4, "cubic_forces_at_classical_thermal_displacements_percent_of_harmonic": 19, "four_phonon_percent_of_heat_carrying_phonons_scattering": 19, "tunnelling_percent_of_conductivity": 19}, "measured": ["Measured on ScF3 (Pm-3m): thermal conductivity 9.6 W/(m K) (single crystal, 300 K, absolute steady-state axial heat flow)."], "structure": {"cell": {"a": 5.622, "c": 13.968}, "sites": [["Sc", "6b", 0, 0, 0], ["F", "18e", 0.4516, 0, 0.25]], "relaxed_in": "r²SCAN", "starting_structure": "a calculated one from the Materials Project"}, "ground_state": {"method": "r²SCAN", "program": "dft", "energy_above_hull_meV_per_atom": 0, "magnetic_order": "none"}, "notes_on_the_results": {"notes": ["The conductivity would be 27% higher without four-phonon scattering, and 7% lower in the relaxation-time approximation.", "The grains' walls are taken to scatter every phonon. The conductivity in grains includes 0.79 W/(m K) of tunnelling, which was calculated again with the walls' scattering added to the modes' widths. The values by axis within one grain include tunnelling.", "Tunnelling isn't calculated again for the mean values without four-phonon scattering and with one isotope of each element, but is held at 0.79 W/(m K).", "By the fitted force constants, the lowest optical mode at Γ is 46 cm⁻¹, with 100% of its kinetic energy on F; and the lowest mode of the waves that double the cell, at q = (0, 1/2, 1), is 61 cm⁻¹, with 52% of its kinetic energy on F and 48% on Sc. A mode can be low because its atoms are heavy, so these shares needn't show which atom is held most loosely.", "At 300 K its phonons are strongly damped. Heat then also shifts their frequencies, which is left out, and can change the value by a third or more.", "A separate calculation of its harmonic spectrum, by frozen waves, found no imaginary mode at its own wavevectors."]}, "run_times": {"this_property": ["Drawing of randomly displaced supercells: 1 s on 4 vCPUs (AMD EPYC).", "r²SCAN single point, 110 runs: from 5 s (24 atoms, 9 k-points) to 25 s (40 atoms, 9 k-points) on 4 vCPUs (AMD EPYC), summing to 27 min.", "r²SCAN single point, 2 runs (40 atoms, 12 k-points): 8 s each on 16 vCPUs (AMD EPYC).", "r²SCAN DFPT permittivity and Born charges with their ground state (8 atoms, 4×4×4 k-mesh, further k-points of its own for the field's response): 16 s on 4 vCPUs (AMD EPYC).", "phono3py and FourPhonon, phonon Boltzmann transport with three-phonon scattering and randomly sampled four-phonon processes, after a fit of force constants to given forces (8 atoms, 1,215 three-phonon q-points): 3.2 min on 16 vCPUs (AMD EPYC).", "Together these used 2.7 vCPU-hours."]}}